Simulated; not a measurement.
{"material": "amorphous Sc₀.₇Si₀.₃O₁.₆₅ on GaN", "family": "amorphous insulators on GaN and silicon carbide", "design": {"channel": "GaN", "host": "Sc", "guest": "Si", "share": 0.3, "nitrogen": 0}, "what": "one periodic stack of amorphous Sc₀.₇Si₀.₃O₁.₆₅ and GaN(0001), with two interfaces", "formula": "Ga120Sc30H18N120O80Si13", "method": "Quenched from the melt with the learned potential PET-MAD, and partly relaxed in r²SCAN with the channel's inner planes held. The barriers use this stack's line-up, HSE06 edges for the channel, and dielectric-dependent PBE0 edges for the vibrating glass. The channel is two mirrored halves, whose backs are capped with hydrogen and face each other across a gap.", "check_against_measurements": {"summary": "Barriers for holes were compared with 18 photoemission values from three groups, mostly of simple oxides on GaN. A change of insulator within one group's values was 0.63 eV off, against 1.03 eV for predicting no change, but among the metal oxides alone it was hardly better than predicting no change. Barriers for electrons failed the same check (1.6 eV off, no better than no change), and oxynitrides, the interface's own dipole and the other properties are unchecked.", "properties": {"barrier for holes": {"bar": "missed, with an error in a change of 0.63 eV, where 0.5 was allowed and predicting no change gives 1.03", "least_change_taken_as_resolved": "0.65 eV"}}, "failed": {"barrier for electrons": "an error in a change of 1.63 eV, against a bar of 0.50 and 1.60 for predicting no change"}}, "known_limit": "Against 12 measured cases on GaN and SiC, ten of this method's conduction edges were within about 0.8 eV, as often high as low. MgO's was about 3 eV too low, and that of an oxide of Al and Ti 1.5 eV too high. So a change in the barrier for electrons between insulators was no better than predicting none.", "caveats": ["By our own rule, a cell is partly crystallised if its cations' strongest Bragg peak is over half a perfect crystal's. Glassy ones have 0.15 to 0.4 of it, and some lie between.", "The hybrid's gaps of these glasses can miss those of real films by about 2 eV either way. Silica's is 9.9 eV against a measured 8.9 (Afanas'ev and Stesmans, 2000), and MgO's barriers on GaN are 2.3 eV for holes and 0.1 for electrons, against a measured 1.2 and 2.8 (Supardan and colleagues, 2019)."], "quench_ps": 13.8, "partly_crystallised": false, "strongest_bragg_peak_of_the_cations": 0.189, "barriers_ev": {"electrons": 2.215, "holes": 1.469}, "r2scan_gap_at_one_k_point_ev": 2.417, "largest_force_left_ev_angstrom": 0.116, "structure_from_learned_potential": {"lattice_angstrom": [[9.567, 5.524, 0.0], [-9.567, 5.524, 0.0], [0.0, 0.0, 46.967]], "sites_fractional": [["Ga", 0.9972, 0.4966, 0.5985], ["Ga", 0.1652, 0.8314, 0.5985], ["Ga", 0.9979, 0.9986, 0.5968], ["Ga", 0.164, 0.3351, 0.597], ["Ga", 0.3315, 0.6685, 0.5975], ["Ga", 0.3327, 0.1692, 0.5956], ["Ga", 0.496, 0.5032, 0.5936], ["Ga", 0.6651, 0.8361, 0.599], ["Ga", 0.4957, 0.9998, 0.6006], ["Ga", 0.667, 0.3358, 0.5969], ["Ga", 0.8312, 0.6701, 0.5952], ["Ga", 0.8303, 0.1663, 0.5987], ["N", 0.1633, 0.665, 0.5847], ["N", 0.332, 0.9998, 0.5843], ["N", 0.1639, 0.1681, 0.5838], ["N", 0.3284, 0.5022, 0.5822], ["N", 0.4983, 0.8352, 0.5849], ["N", 0.4996, 0.3357, 0.5829], ["N", 0.6638, 0.6709, 0.5831], ["N", 0.832, 0.0009, 0.5841], ["N", 0.6618, 0.1654, 0.5849], ["N", 0.8335, 0.5021, 0.5834], ["N", 0.002, 0.8342, 0.5831], ["N", 0.996, 0.3314, 0.5839], ["Ga", 0.1659, 0.6662, 0.5427], ["Ga", 0.3337, 0.9993, 0.5426], ["Ga", 0.1661, 0.167, 0.5421], ["Ga", 0.3319, 0.5004, 0.5414], ["Ga", 0.5001, 0.8339, 0.5429], ["Ga", 0.5004, 0.3333, 0.5415], ["Ga", 0.6668, 0.6682, 0.5417], ["Ga", 0.8329, 0.0001, 0.5425], ["Ga", 0.6655, 0.1657, 0.5429], ["Ga", 0.8338, 0.5002, 0.5421], ["Ga", 0.0012, 0.8338, 0.5419], ["Ga", 0.9991, 0.3329, 0.5424], ["N", 0.0, 0.5, 0.5285], ["N", 0.1667, 0.8333, 0.5285], ["N", 0.0, 0.0, 0.5285], ["N", 0.1667, 0.3333, 0.5285], ["N", 0.3333, 0.6667, 0.5285], ["N", 0.3333, 0.1667, 0.5285], ["N", 0.5, 0.5, 0.5285], ["N", 0.6667, 0.8333, 0.5285], ["N", 0.5, 0.0, 0.5285], ["N", 0.6667, 0.3333, 0.5285], ["N", 0.8333, 0.6667, 0.5285], ["N", 0.8333, 0.1667, 0.5285], ["Ga", 0.0, 0.5, 0.4868], ["Ga", 0.1667, 0.8333, 0.4868], ["Ga", 0.0, 0.0, 0.4868], ["Ga", 0.1667, 0.3333, 0.4868], ["Ga", 0.3333, 0.6667, 0.4868], ["Ga", 0.3333, 0.1667, 0.4868], ["Ga", 0.5, 0.5, 0.4868], ["Ga", 0.6667, 0.8333, 0.4868], ["Ga", 0.5, 0.0, 0.4868], ["Ga", 0.6667, 0.3333, 0.4868], ["Ga", 0.8333, 0.6667, 0.4868], ["Ga", 0.8333, 0.1667, 0.4868], ["N", 0.1667, 0.6667, 0.4732], ["N", 0.3333, 1.0, 0.4732], ["N", 0.1667, 0.1667, 0.4732], ["N", 0.3333, 0.5, 0.4732], ["N", 0.5, 0.8333, 0.4732], ["N", 0.5, 0.3333, 0.4732], ["N", 0.6667, 0.6667, 0.4732], ["N", 0.8333, 1.0, 0.4732], ["N", 0.6667, 0.1667, 0.4732], ["N", 0.8333, 0.5, 0.4732], ["N", 0.0, 0.8333, 0.4732], ["N", 1.0, 0.3333, 0.4732], ["Ga", 0.1667, 0.6667, 0.4315], ["Ga", 0.3333, 1.0, 0.4315], ["Ga", 0.1667, 0.1667, 0.4315], ["Ga", 0.3333, 0.5, 0.4315], ["Ga", 0.5, 0.8333, 0.4315], ["Ga", 0.5, 0.3333, 0.4315], ["Ga", 0.6667, 0.6667, 0.4315], ["Ga", 0.8333, 1.0, 0.4315], ["Ga", 0.6667, 0.1667, 0.4315], ["Ga", 0.8333, 0.5, 0.4315], ["Ga", 0.0, 0.8333, 0.4315], ["Ga", 1.0, 0.3333, 0.4315], ["N", 0.0, 0.5, 0.4179], ["N", 0.1667, 0.8333, 0.4179], ["N", 0.0, 0.0, 0.4179], ["N", 0.1667, 0.3333, 0.4179], ["N", 0.3333, 0.6667, 0.4179], ["N", 0.3333, 0.1667, 0.4179], ["N", 0.5, 0.5, 0.4179], ["N", 0.6667, 0.8333, 0.4179], ["N", 0.5, 0.0, 0.4179], ["N", 0.6667, 0.3333, 0.4179], ["N", 0.8333, 0.6667, 0.4179], ["N", 0.8333, 0.1667, 0.4179], ["Ga", 0.0, 0.5, 0.3762], ["Ga", 0.1667, 0.8333, 0.3762], ["Ga", 0.0, 0.0, 0.3762], ["Ga", 0.1667, 0.3333, 0.3762], ["Ga", 0.3333, 0.6667, 0.3762], ["Ga", 0.3333, 0.1667, 0.3762], ["Ga", 0.5, 0.5, 0.3762], ["Ga", 0.6667, 0.8333, 0.3762], ["Ga", 0.5, 0.0, 0.3762], ["Ga", 0.6667, 0.3333, 0.3762], ["Ga", 0.8333, 0.6667, 0.3762], ["Ga", 0.8333, 0.1667, 0.3762], ["N", 0.1667, 0.6667, 0.3626], ["N", 0.3333, 1.0, 0.3626], ["N", 0.1667, 0.1667, 0.3626], ["N", 0.3333, 0.5, 0.3626], ["N", 0.5, 0.8333, 0.3626], ["N", 0.5, 0.3333, 0.3626], ["N", 0.6667, 0.6667, 0.3626], ["N", 0.8333, 1.0, 0.3626], ["N", 0.6667, 0.1667, 0.3626], ["N", 0.8333, 0.5, 0.3626], ["N", 0.0, 0.8333, 0.3626], ["N", 1.0, 0.3333, 0.3626], ["H", 0.3333, 1.0, 0.3408], ["H", 0.1667, 0.1667, 0.3408], ["H", 0.3333, 0.5, 0.3408], ["H", 0.5, 0.8333, 0.3408], ["H", 0.6667, 0.6667, 0.3408], ["H", 0.6667, 0.1667, 0.3408], ["H", 0.8333, 0.5, 0.3408], ["H", 0.0, 0.8333, 0.3408], ["H", 1.0, 0.3333, 0.3408], ["Ga", 0.9981, 0.4968, 0.0004], ["Ga", 0.165, 0.8301, 0.9994], ["Ga", 0.9974, 1.0, 0.999], ["Ga", 0.1688, 0.3334, 0.9993], ["Ga", 0.329, 0.6653, 0.0011], ["Ga", 0.3308, 0.1619, 0.0021], ["Ga", 0.5021, 0.5036, 0.9995], ["Ga", 0.6643, 0.8349, 0.998], ["Ga", 0.4991, 0.9989, 0.0027], ["Ga", 0.6688, 0.3316, 0.9995], ["Ga", 0.8326, 0.6659, 0.998], ["Ga", 0.8331, 0.1655, 0.0024], ["N", 0.1633, 0.6633, 0.0143], ["N", 0.3291, 0.9949, 0.0148], ["N", 0.1644, 0.1656, 0.0137], ["N", 0.3336, 0.5004, 0.0133], ["N", 0.497, 0.8293, 0.0136], ["N", 0.5006, 0.3336, 0.0126], ["N", 0.6674, 0.6706, 0.0129], ["N", 0.8314, 0.9968, 0.0138], ["N", 0.6665, 0.1668, 0.0149], ["N", 0.8332, 0.4986, 0.0134], ["N", 0.9992, 0.8339, 0.0121], ["N", 0.0036, 0.3339, 0.0137], ["Ga", 0.1661, 0.6663, 0.0556], ["Ga", 0.3322, 0.9986, 0.0558], ["Ga", 0.1656, 0.1663, 0.0552], ["Ga", 0.3335, 0.4999, 0.0551], ["Ga", 0.5002, 0.8323, 0.0553], ["Ga", 0.5007, 0.334, 0.0549], ["Ga", 0.6673, 0.6679, 0.0545], ["Ga", 0.8328, 0.9986, 0.0552], ["Ga", 0.6667, 0.1674, 0.0559], ["Ga", 0.8334, 0.5002, 0.0549], ["Ga", 0.9996, 0.8334, 0.0544], ["Ga", 0.0014, 0.3341, 0.0553], ["N", 0.0, 0.5, 0.0689], ["N", 0.1667, 0.8333, 0.0689], ["N", 0.0, 0.0, 0.0689], ["N", 0.1667, 0.3333, 0.0689], ["N", 0.3333, 0.6667, 0.0689], ["N", 0.3333, 0.1667, 0.0689], ["N", 0.5, 0.5, 0.0689], ["N", 0.6667, 0.8333, 0.0689], ["N", 0.5, 0.0, 0.0689], ["N", 0.6667, 0.3333, 0.0689], ["N", 0.8333, 0.6667, 0.0689], ["N", 0.8333, 0.1667, 0.0689], ["Ga", 0.0, 0.5, 0.1106], ["Ga", 0.1667, 0.8333, 0.1106], ["Ga", 0.0, 0.0, 0.1106], ["Ga", 0.1667, 0.3333, 0.1106], ["Ga", 0.3333, 0.6667, 0.1106], ["Ga", 0.3333, 0.1667, 0.1106], ["Ga", 0.5, 0.5, 0.1106], ["Ga", 0.6667, 0.8333, 0.1106], ["Ga", 0.5, 0.0, 0.1106], ["Ga", 0.6667, 0.3333, 0.1106], ["Ga", 0.8333, 0.6667, 0.1106], ["Ga", 0.8333, 0.1667, 0.1106], ["N", 0.1667, 0.6667, 0.1242], ["N", 0.3333, 1.0, 0.1242], ["N", 0.1667, 0.1667, 0.1242], ["N", 0.3333, 0.5, 0.1242], ["N", 0.5, 0.8333, 0.1242], ["N", 0.5, 0.3333, 0.1242], ["N", 0.6667, 0.6667, 0.1242], ["N", 0.8333, 1.0, 0.1242], ["N", 0.6667, 0.1667, 0.1242], ["N", 0.8333, 0.5, 0.1242], ["N", 0.0, 0.8333, 0.1242], ["N", 1.0, 0.3333, 0.1242], ["Ga", 0.1667, 0.6667, 0.1659], ["Ga", 0.3333, 1.0, 0.1659], ["Ga", 0.1667, 0.1667, 0.1659], ["Ga", 0.3333, 0.5, 0.1659], ["Ga", 0.5, 0.8333, 0.1659], ["Ga", 0.5, 0.3333, 0.1659], ["Ga", 0.6667, 0.6667, 0.1659], ["Ga", 0.8333, 1.0, 0.1659], ["Ga", 0.6667, 0.1667, 0.1659], ["Ga", 0.8333, 0.5, 0.1659], ["Ga", 0.0, 0.8333, 0.1659], ["Ga", 1.0, 0.3333, 0.1659], ["N", 0.0, 0.5, 0.1795], ["N", 0.1667, 0.8333, 0.1795], ["N", 0.0, 0.0, 0.1795], ["N", 0.1667, 0.3333, 0.1795], ["N", 0.3333, 0.6667, 0.1795], ["N", 0.3333, 0.1667, 0.1795], ["N", 0.5, 0.5, 0.1795], ["N", 0.6667, 0.8333, 0.1795], ["N", 0.5, 0.0, 0.1795], ["N", 0.6667, 0.3333, 0.1795], ["N", 0.8333, 0.6667, 0.1795], ["N", 0.8333, 0.1667, 0.1795], ["Ga", 0.0, 0.5, 0.2212], ["Ga", 0.1667, 0.8333, 0.2212], ["Ga", 0.0, 0.0, 0.2212], ["Ga", 0.1667, 0.3333, 0.2212], ["Ga", 0.3333, 0.6667, 0.2212], ["Ga", 0.3333, 0.1667, 0.2212], ["Ga", 0.5, 0.5, 0.2212], ["Ga", 0.6667, 0.8333, 0.2212], ["Ga", 0.5, 0.0, 0.2212], ["Ga", 0.6667, 0.3333, 0.2212], ["Ga", 0.8333, 0.6667, 0.2212], ["Ga", 0.8333, 0.1667, 0.2212], ["N", 0.1667, 0.6667, 0.2348], ["N", 0.3333, 1.0, 0.2348], ["N", 0.1667, 0.1667, 0.2348], ["N", 0.3333, 0.5, 0.2348], ["N", 0.5, 0.8333, 0.2348], ["N", 0.5, 0.3333, 0.2348], ["N", 0.6667, 0.6667, 0.2348], ["N", 0.8333, 1.0, 0.2348], ["N", 0.6667, 0.1667, 0.2348], ["N", 0.8333, 0.5, 0.2348], ["N", 0.0, 0.8333, 0.2348], ["N", 1.0, 0.3333, 0.2348], ["H", 0.3333, 1.0, 0.2565], ["H", 0.1667, 0.1667, 0.2565], ["H", 0.3333, 0.5, 0.2565], ["H", 0.5, 0.8333, 0.2565], ["H", 0.6667, 0.6667, 0.2565], ["H", 0.6667, 0.1667, 0.2565], ["H", 0.8333, 0.5, 0.2565], ["H", 0.0, 0.8333, 0.2565], ["H", 1.0, 0.3333, 0.2565], ["O", 0.1177, 0.1333, 0.8981], ["O", 0.9736, 0.4791, 0.6376], ["Sc", 0.4648, 0.4454, 0.8136], ["O", 0.58, 0.7193, 0.8601], ["O", 0.4974, 0.8522, 0.6879], ["Si", 0.2286, 0.5855, 0.8133], ["Sc", 0.0858, 0.9769, 0.8665], ["O", 0.0129, 0.4985, 0.9593], ["O", 0.6866, 0.7206, 0.6984], ["O", 0.9989, 0.4812, 0.7538], ["Sc", 0.8296, 0.0235, 0.9378], ["O", 0.4137, 0.5847, 0.7374], ["O", 0.7351, 0.8905, 0.9007], ["O", 0.3963, 0.9887, 0.915], ["Sc", 0.8318, 0.8409, 0.6591], ["Si", 0.1475, 0.6486, 0.948], ["Sc", 0.7436, 0.5997, 0.7747], ["Sc", 0.0038, 0.6292, 0.7231], ["O", 0.8467, 0.1782, 0.9639], ["O", 0.3375, 0.1764, 0.6353], ["O", 0.684, 0.8555, 0.6384], ["O", 0.6612, 0.8749, 0.9591], ["O", 0.1589, 0.0937, 0.8354], ["O", 0.3129, 0.1317, 0.9631], ["O", 0.6653, 0.4847, 0.6813], ["O", 0.4937, 0.9476, 0.8688], ["Sc", 0.9232, 0.3136, 0.6677], ["O", 0.9968, 0.7399, 0.7576], ["Si", 0.8039, 0.3901, 0.8709], ["O", 0.3079, 0.2676, 0.7934], ["O", 0.9858, 0.0891, 0.7338], ["O", 0.2809, 0.9793, 0.6904], ["Si", 0.7498, 0.6195, 0.7026], ["O", 0.86, 0.2644, 0.7872], ["Sc", 0.525, 0.3558, 0.8799], ["O", 0.187, 0.8411, 0.6383], ["Si", 0.022, 0.8263, 0.7871], ["O", 0.6713, 0.3211, 0.9593], ["O", 0.9094, 0.7073, 0.6897], ["Si", 0.3248, 0.5029, 0.647], ["O", 0.8754, 0.0087, 0.6827], ["Sc", 0.3566, 0.3696, 0.7521], ["O", 0.765, 0.3844, 0.9045], ["Si", 0.0962, 0.2722, 0.891], ["Sc", 0.4861, 0.6754, 0.7014], ["Sc", 0.6589, 0.5008, 0.9382], ["O", 0.2464, 0.6436, 0.8469], ["O", 0.1607, 0.1185, 0.6901], ["O", 0.4716, 0.3173, 0.921], ["O", 0.6736, 0.6042, 0.8184], ["Si", 0.6209, 0.7266, 0.8941], ["O", 0.8003, 0.2489, 0.8596], ["O", 0.0457, 0.7506, 0.8148], ["Si", 0.3075, 0.1273, 0.7049], ["Si", 0.3909, 0.0022, 0.8804], ["O", 0.6675, 0.3663, 0.6357], ["O", 0.0316, 0.1601, 0.797], ["O", 0.489, 0.977, 0.6401], ["O", 0.9986, 0.0277, 0.959], ["Sc", 0.1802, 0.1656, 0.9416], ["O", 0.1928, 0.6734, 0.7128], ["O", 0.4688, 0.69, 0.9093], ["O", 0.8076, 0.6373, 0.9604], ["O", 0.0581, 0.4669, 0.8105], ["Sc", 0.8586, 0.6163, 0.8336], ["Si", 0.0119, 0.1226, 0.7003], ["Sc", 0.841, 0.3057, 0.9356], ["Sc", 0.6965, 0.0405, 0.8747], ["O", 0.684, 0.0842, 0.9183], ["O", 0.4925, 0.0046, 0.9643], ["O", 0.7177, 0.1826, 0.6884], ["O", 0.3304, 0.6502, 0.6378], ["O", 0.0064, 0.9759, 0.6358], ["O", 0.2052, 0.3391, 0.9598], ["Si", 0.1623, 0.1293, 0.8021], ["Sc", 0.8492, 0.5409, 0.6549], ["O", 0.1509, 0.7836, 0.9613], ["O", 0.4365, 0.1568, 0.8705], ["O", 0.505, 0.5229, 0.9601], ["O", 0.072, 0.2877, 0.858], ["O", 0.0373, 0.2774, 0.6943], ["O", 0.2695, 0.6755, 0.785], ["Sc", 0.9278, 0.2152, 0.8276], ["O", 0.8986, 0.8066, 0.8554], ["O", 0.9655, 0.2405, 0.9121], ["O", 0.4616, 0.2415, 0.6911], ["O", 0.4226, 0.4165, 0.8561], ["Sc", 0.3648, 0.5537, 0.8639], ["O", 0.8826, 0.4521, 0.6926], ["Sc", 0.7578, 0.816, 0.8311], ["O", 0.949, 0.5384, 0.8633], ["Sc", 0.4807, 0.1597, 0.941], ["O", 0.1355, 0.9916, 0.7844], ["O", 0.2968, 0.6514, 0.9595], ["O", 0.8326, 0.4953, 0.7951], ["Sc", 0.4982, 0.3506, 0.6541], ["O", 0.2425, 0.4178, 0.9], ["O", 0.1806, 0.3695, 0.6359], ["Sc", 0.9946, 0.2289, 0.7594], ["Sc", 0.3313, 0.8372, 0.6683], ["O", 0.4595, 0.4925, 0.6328], ["O", 0.8619, 0.8056, 0.7926], ["O", 0.2196, 0.8985, 0.873], ["Sc", 0.1817, 0.0087, 0.6536], ["O", 0.155, 0.646, 0.9137], ["O", 0.8269, 0.6832, 0.6341], ["O", 0.1822, 0.3804, 0.7561], ["O", 0.539, 0.4735, 0.7726], ["Sc", 0.1389, 0.6875, 0.8743], ["Sc", 0.5171, 0.9014, 0.9334], ["Sc", 0.2352, 0.5825, 0.747], ["O", 0.3187, 0.1837, 0.7363], ["Sc", 0.6622, 0.0082, 0.663], ["O", 0.696, 0.4216, 0.8534], ["Sc", 0.3504, 0.5168, 0.9375], ["Sc", 0.6811, 0.3207, 0.7038], ["O", 0.7958, 0.015, 0.8399], ["Si", 0.9347, 0.4356, 0.7859], ["O", 0.7507, 0.5429, 0.732], ["O", 0.3622, 0.5031, 0.6799], ["O", 0.6486, 0.5998, 0.902], ["O", 0.8197, 0.164, 0.6377], ["O", 0.3363, 0.5252, 0.8185]]}, "structure_after_r2scan": {"lattice_angstrom": [[9.567, 5.524, 0.0], [-9.567, 5.524, 0.0], [0.0, 0.0, 46.967]], "sites_fractional": [["Ga", 0.999, 0.4978, 0.5983], ["Ga", 0.1677, 0.8331, 0.5979], ["Ga", 0.9991, 0.999, 0.5971], ["Ga", 0.1659, 0.3368, 0.5972], ["Ga", 0.3335, 0.6697, 0.597], ["Ga", 0.3341, 0.1695, 0.5956], ["Ga", 0.4974, 0.5038, 0.594], ["Ga", 0.6672, 0.8366, 0.5989], ["Ga", 0.4996, 0.0016, 0.5996], ["Ga", 0.6691, 0.3369, 0.5968], ["Ga", 0.8335, 0.6709, 0.5952], ["Ga", 0.8332, 0.1674, 0.5986], ["N", 0.1653, 0.6661, 0.5845], ["N", 0.3347, 0.0013, 0.584], ["N", 0.1654, 0.169, 0.5841], ["N", 0.3305, 0.5032, 0.5822], ["N", 0.5009, 0.8361, 0.5845], ["N", 0.5011, 0.3367, 0.5831], ["N", 0.6654, 0.6708, 0.5833], ["N", 0.8338, 0.0013, 0.5841], ["N", 0.6654, 0.1675, 0.5847], ["N", 0.8353, 0.503, 0.5833], ["N", 0.0037, 0.8353, 0.583], ["N", 0.9983, 0.3328, 0.5838], ["Ga", 0.1661, 0.6664, 0.5426], ["Ga", 0.334, 0.9996, 0.5424], ["Ga", 0.166, 0.1671, 0.5423], ["Ga", 0.3322, 0.5004, 0.5414], ["Ga", 0.5005, 0.834, 0.5427], ["Ga", 0.5005, 0.3335, 0.5417], ["Ga", 0.6668, 0.6682, 0.5418], ["Ga", 0.8333, 0.0003, 0.5426], ["Ga", 0.6662, 0.1662, 0.5428], ["Ga", 0.834, 0.5003, 0.5421], ["Ga", 0.0013, 0.834, 0.5419], ["Ga", 0.9994, 0.3331, 0.5424], ["N", 0.0, 0.5, 0.5285], ["N", 0.1667, 0.8333, 0.5285], ["N", 0.0, 0.0, 0.5285], ["N", 0.1667, 0.3333, 0.5285], ["N", 0.3333, 0.6667, 0.5285], ["N", 0.3333, 0.1667, 0.5285], ["N", 0.5, 0.5, 0.5285], ["N", 0.6667, 0.8333, 0.5285], ["N", 0.5, 0.0, 0.5285], ["N", 0.6667, 0.3333, 0.5285], ["N", 0.8333, 0.6667, 0.5285], ["N", 0.8333, 0.1667, 0.5285], ["Ga", 0.0, 0.5, 0.4868], ["Ga", 0.1667, 0.8333, 0.4868], ["Ga", 0.0, 0.0, 0.4868], ["Ga", 0.1667, 0.3333, 0.4868], ["Ga", 0.3333, 0.6667, 0.4868], ["Ga", 0.3333, 0.1667, 0.4868], ["Ga", 0.5, 0.5, 0.4868], ["Ga", 0.6667, 0.8333, 0.4868], ["Ga", 0.5, 0.0, 0.4868], ["Ga", 0.6667, 0.3333, 0.4868], ["Ga", 0.8333, 0.6667, 0.4868], ["Ga", 0.8333, 0.1667, 0.4868], ["N", 0.1667, 0.6667, 0.4732], ["N", 0.3333, 1.0, 0.4732], ["N", 0.1667, 0.1667, 0.4732], ["N", 0.3333, 0.5, 0.4732], ["N", 0.5, 0.8333, 0.4732], ["N", 0.5, 0.3333, 0.4732], ["N", 0.6667, 0.6667, 0.4732], ["N", 0.8333, 1.0, 0.4732], ["N", 0.6667, 0.1667, 0.4732], ["N", 0.8333, 0.5, 0.4732], ["N", 0.0, 0.8333, 0.4732], ["N", 1.0, 0.3333, 0.4732], ["Ga", 0.1667, 0.6667, 0.4315], ["Ga", 0.3333, 1.0, 0.4315], ["Ga", 0.1667, 0.1667, 0.4315], ["Ga", 0.3333, 0.5, 0.4315], ["Ga", 0.5, 0.8333, 0.4315], ["Ga", 0.5, 0.3333, 0.4315], ["Ga", 0.6667, 0.6667, 0.4315], ["Ga", 0.8333, 1.0, 0.4315], ["Ga", 0.6667, 0.1667, 0.4315], ["Ga", 0.8333, 0.5, 0.4315], ["Ga", 0.0, 0.8333, 0.4315], ["Ga", 1.0, 0.3333, 0.4315], ["N", 0.0, 0.5, 0.4179], ["N", 0.1667, 0.8333, 0.4179], ["N", 0.0, 0.0, 0.4179], ["N", 0.1667, 0.3333, 0.4179], ["N", 0.3333, 0.6667, 0.4179], ["N", 0.3333, 0.1667, 0.4179], ["N", 0.5, 0.5, 0.4179], ["N", 0.6667, 0.8333, 0.4179], ["N", 0.5, 0.0, 0.4179], ["N", 0.6667, 0.3333, 0.4179], ["N", 0.8333, 0.6667, 0.4179], ["N", 0.8333, 0.1667, 0.4179], ["Ga", 0.0, 0.5, 0.3762], ["Ga", 0.1667, 0.8333, 0.3762], ["Ga", 0.0, 0.0, 0.3762], ["Ga", 0.1667, 0.3333, 0.3762], ["Ga", 0.3333, 0.6667, 0.3762], ["Ga", 0.3333, 0.1667, 0.3762], ["Ga", 0.5, 0.5, 0.3762], ["Ga", 0.6667, 0.8333, 0.3762], ["Ga", 0.5, 0.0, 0.3762], ["Ga", 0.6667, 0.3333, 0.3762], ["Ga", 0.8333, 0.6667, 0.3762], ["Ga", 0.8333, 0.1667, 0.3762], ["N", 0.1667, 0.6667, 0.3626], ["N", 0.3333, 1.0, 0.3626], ["N", 0.1667, 0.1667, 0.3626], ["N", 0.3333, 0.5, 0.3626], ["N", 0.5, 0.8333, 0.3626], ["N", 0.5, 0.3333, 0.3626], ["N", 0.6667, 0.6667, 0.3626], ["N", 0.8333, 1.0, 0.3626], ["N", 0.6667, 0.1667, 0.3626], ["N", 0.8333, 0.5, 0.3626], ["N", 0.0, 0.8333, 0.3626], ["N", 1.0, 0.3333, 0.3626], ["H", 0.3333, 1.0, 0.3408], ["H", 0.1667, 0.1667, 0.3408], ["H", 0.3333, 0.5, 0.3408], ["H", 0.5, 0.8333, 0.3408], ["H", 0.6667, 0.6667, 0.3408], ["H", 0.6667, 0.1667, 0.3408], ["H", 0.8333, 0.5, 0.3408], ["H", 0.0, 0.8333, 0.3408], ["H", 1.0, 0.3333, 0.3408], ["Ga", 0.9987, 0.4963, 0.0006], ["Ga", 0.1656, 0.8292, 0.9993], ["Ga", 0.999, 0.9998, 0.9988], ["Ga", 0.1699, 0.3326, 0.9994], ["Ga", 0.3296, 0.6644, 0.0015], ["Ga", 0.3315, 0.1611, 0.0022], ["Ga", 0.5031, 0.5028, 0.9998], ["Ga", 0.6655, 0.8348, 0.9981], ["Ga", 0.4997, 0.9977, 0.0025], ["Ga", 0.6696, 0.3306, 0.9996], ["Ga", 0.8329, 0.6647, 0.9981], ["Ga", 0.8341, 0.165, 0.0025], ["N", 0.164, 0.6628, 0.0145], ["N", 0.33, 0.994, 0.0148], ["N", 0.1654, 0.165, 0.0137], ["N", 0.3347, 0.4999, 0.0135], ["N", 0.498, 0.8287, 0.0138], ["N", 0.5015, 0.3328, 0.0128], ["N", 0.6684, 0.6702, 0.013], ["N", 0.8329, 0.9966, 0.0138], ["N", 0.6672, 0.1658, 0.0148], ["N", 0.8338, 0.4977, 0.0135], ["N", 0.0001, 0.8333, 0.0121], ["N", 0.0045, 0.3335, 0.0138], ["Ga", 0.1661, 0.6664, 0.0556], ["Ga", 0.3322, 0.9985, 0.0558], ["Ga", 0.1657, 0.1663, 0.0552], ["Ga", 0.3336, 0.4998, 0.0552], ["Ga", 0.5004, 0.8324, 0.0553], ["Ga", 0.5008, 0.3338, 0.0549], ["Ga", 0.6674, 0.6679, 0.0545], ["Ga", 0.8332, 0.9986, 0.0551], ["Ga", 0.6668, 0.1673, 0.0558], ["Ga", 0.8334, 0.5, 0.0549], ["Ga", 0.9998, 0.8333, 0.0543], ["Ga", 0.0014, 0.3341, 0.0553], ["N", 0.0, 0.5, 0.0689], ["N", 0.1667, 0.8333, 0.0689], ["N", 0.0, 0.0, 0.0689], ["N", 0.1667, 0.3333, 0.0689], ["N", 0.3333, 0.6667, 0.0689], ["N", 0.3333, 0.1667, 0.0689], ["N", 0.5, 0.5, 0.0689], ["N", 0.6667, 0.8333, 0.0689], ["N", 0.5, 0.0, 0.0689], ["N", 0.6667, 0.3333, 0.0689], ["N", 0.8333, 0.6667, 0.0689], ["N", 0.8333, 0.1667, 0.0689], ["Ga", 0.0, 0.5, 0.1106], ["Ga", 0.1667, 0.8333, 0.1106], ["Ga", 0.0, 0.0, 0.1106], ["Ga", 0.1667, 0.3333, 0.1106], ["Ga", 0.3333, 0.6667, 0.1106], ["Ga", 0.3333, 0.1667, 0.1106], ["Ga", 0.5, 0.5, 0.1106], ["Ga", 0.6667, 0.8333, 0.1106], ["Ga", 0.5, 0.0, 0.1106], ["Ga", 0.6667, 0.3333, 0.1106], ["Ga", 0.8333, 0.6667, 0.1106], ["Ga", 0.8333, 0.1667, 0.1106], ["N", 0.1667, 0.6667, 0.1242], ["N", 0.3333, 1.0, 0.1242], ["N", 0.1667, 0.1667, 0.1242], ["N", 0.3333, 0.5, 0.1242], ["N", 0.5, 0.8333, 0.1242], ["N", 0.5, 0.3333, 0.1242], ["N", 0.6667, 0.6667, 0.1242], ["N", 0.8333, 1.0, 0.1242], ["N", 0.6667, 0.1667, 0.1242], ["N", 0.8333, 0.5, 0.1242], ["N", 0.0, 0.8333, 0.1242], ["N", 1.0, 0.3333, 0.1242], ["Ga", 0.1667, 0.6667, 0.1659], ["Ga", 0.3333, 1.0, 0.1659], ["Ga", 0.1667, 0.1667, 0.1659], ["Ga", 0.3333, 0.5, 0.1659], ["Ga", 0.5, 0.8333, 0.1659], ["Ga", 0.5, 0.3333, 0.1659], ["Ga", 0.6667, 0.6667, 0.1659], ["Ga", 0.8333, 1.0, 0.1659], ["Ga", 0.6667, 0.1667, 0.1659], ["Ga", 0.8333, 0.5, 0.1659], ["Ga", 0.0, 0.8333, 0.1659], ["Ga", 1.0, 0.3333, 0.1659], ["N", 0.0, 0.5, 0.1795], ["N", 0.1667, 0.8333, 0.1795], ["N", 0.0, 0.0, 0.1795], ["N", 0.1667, 0.3333, 0.1795], ["N", 0.3333, 0.6667, 0.1795], ["N", 0.3333, 0.1667, 0.1795], ["N", 0.5, 0.5, 0.1795], ["N", 0.6667, 0.8333, 0.1795], ["N", 0.5, 0.0, 0.1795], ["N", 0.6667, 0.3333, 0.1795], ["N", 0.8333, 0.6667, 0.1795], ["N", 0.8333, 0.1667, 0.1795], ["Ga", 0.0, 0.5, 0.2212], ["Ga", 0.1667, 0.8333, 0.2212], ["Ga", 0.0, 0.0, 0.2212], ["Ga", 0.1667, 0.3333, 0.2212], ["Ga", 0.3333, 0.6667, 0.2212], ["Ga", 0.3333, 0.1667, 0.2212], ["Ga", 0.5, 0.5, 0.2212], ["Ga", 0.6667, 0.8333, 0.2212], ["Ga", 0.5, 0.0, 0.2212], ["Ga", 0.6667, 0.3333, 0.2212], ["Ga", 0.8333, 0.6667, 0.2212], ["Ga", 0.8333, 0.1667, 0.2212], ["N", 0.1667, 0.6667, 0.2348], ["N", 0.3333, 1.0, 0.2348], ["N", 0.1667, 0.1667, 0.2348], ["N", 0.3333, 0.5, 0.2348], ["N", 0.5, 0.8333, 0.2348], ["N", 0.5, 0.3333, 0.2348], ["N", 0.6667, 0.6667, 0.2348], ["N", 0.8333, 1.0, 0.2348], ["N", 0.6667, 0.1667, 0.2348], ["N", 0.8333, 0.5, 0.2348], ["N", 0.0, 0.8333, 0.2348], ["N", 1.0, 0.3333, 0.2348], ["H", 0.3333, 1.0, 0.2565], ["H", 0.1667, 0.1667, 0.2565], ["H", 0.3333, 0.5, 0.2565], ["H", 0.5, 0.8333, 0.2565], ["H", 0.6667, 0.6667, 0.2565], ["H", 0.6667, 0.1667, 0.2565], ["H", 0.8333, 0.5, 0.2565], ["H", 0.0, 0.8333, 0.2565], ["H", 1.0, 0.3333, 0.2565], ["O", 0.1172, 0.1275, 0.8979], ["O", 0.9746, 0.4814, 0.6373], ["Sc", 0.4667, 0.4418, 0.814], ["O", 0.5765, 0.713, 0.8607], ["O", 0.5022, 0.8556, 0.687], ["Si", 0.2287, 0.5813, 0.8146], ["Sc", 0.0839, 0.9702, 0.8666], ["O", 0.0135, 0.4966, 0.9597], ["O", 0.6818, 0.7157, 0.6992], ["O", 0.9947, 0.4736, 0.7554], ["Sc", 0.8328, 0.0211, 0.938], ["O", 0.4122, 0.583, 0.7384], ["O", 0.7333, 0.8875, 0.9011], ["O", 0.3965, 0.9839, 0.9153], ["Sc", 0.8315, 0.8372, 0.6595], ["Si", 0.1494, 0.6459, 0.9484], ["Sc", 0.7453, 0.5991, 0.7754], ["Sc", 0.999, 0.6217, 0.7245], ["O", 0.8486, 0.1758, 0.9641], ["O", 0.3381, 0.1765, 0.6352], ["O", 0.6872, 0.8544, 0.6382], ["O", 0.6639, 0.8732, 0.9593], ["O", 0.1585, 0.0869, 0.8355], ["O", 0.3147, 0.1297, 0.9633], ["O", 0.6658, 0.4843, 0.681], ["O", 0.495, 0.9414, 0.8698], ["Sc", 0.9279, 0.3169, 0.6673], ["O", 0.9806, 0.7314, 0.7588], ["Si", 0.8051, 0.3882, 0.8716], ["O", 0.3102, 0.2635, 0.7937], ["O", 0.9821, 0.0885, 0.7338], ["O", 0.2853, 0.9808, 0.6897], ["Si", 0.747, 0.6162, 0.7031], ["O", 0.8593, 0.2595, 0.7893], ["Sc", 0.525, 0.3497, 0.8803], ["O", 0.1933, 0.8465, 0.6374], ["Si", 0.0171, 0.8251, 0.7879], ["O", 0.6719, 0.3179, 0.9596], ["O", 0.9063, 0.705, 0.6902], ["Si", 0.3273, 0.5087, 0.6473], ["O", 0.874, 0.0071, 0.6827], ["Sc", 0.3577, 0.3675, 0.7529], ["O", 0.763, 0.3805, 0.9051], ["Si", 0.099, 0.2682, 0.8914], ["Sc", 0.4842, 0.6788, 0.703], ["Sc", 0.6601, 0.4967, 0.9383], ["O", 0.2476, 0.6393, 0.8479], ["O", 0.1591, 0.1143, 0.6906], ["O", 0.4707, 0.3117, 0.9213], ["O", 0.6749, 0.6012, 0.8189], ["Si", 0.6188, 0.7231, 0.8946], ["O", 0.8052, 0.249, 0.8605], ["O", 0.0422, 0.75, 0.8153], ["Si", 0.3089, 0.1262, 0.705], ["Si", 0.3916, 0.9966, 0.8807], ["O", 0.6687, 0.3674, 0.6356], ["O", 0.0347, 0.1591, 0.7978], ["O", 0.4996, 0.9832, 0.639], ["O", 0.0026, 0.0273, 0.9589], ["Sc", 0.1853, 0.1662, 0.9413], ["O", 0.1861, 0.6655, 0.7165], ["O", 0.4698, 0.6892, 0.9106], ["O", 0.8085, 0.6338, 0.9606], ["O", 0.0579, 0.4643, 0.8117], ["Sc", 0.8571, 0.6138, 0.8347], ["Si", 0.0111, 0.1214, 0.7005], ["Sc", 0.842, 0.3016, 0.9357], ["Sc", 0.6991, 0.0404, 0.8752], ["O", 0.687, 0.0847, 0.9187], ["O", 0.4941, 0.0004, 0.9642], ["O", 0.7206, 0.1844, 0.6877], ["O", 0.3356, 0.6567, 0.6373], ["O", 0.0064, 0.9751, 0.636], ["O", 0.2074, 0.3371, 0.9603], ["Si", 0.1636, 0.1258, 0.8024], ["Sc", 0.8502, 0.5413, 0.6552], ["O", 0.1526, 0.7815, 0.9613], ["O", 0.4397, 0.1514, 0.8706], ["O", 0.5066, 0.5187, 0.9605], ["O", 0.0815, 0.2922, 0.8585], ["O", 0.0395, 0.276, 0.6935], ["O", 0.27, 0.6741, 0.7867], ["Sc", 0.932, 0.2136, 0.8287], ["O", 0.8956, 0.8021, 0.8561], ["O", 0.9674, 0.2363, 0.9121], ["O", 0.4618, 0.2421, 0.6909], ["O", 0.4238, 0.4108, 0.8562], ["Sc", 0.3619, 0.5433, 0.8644], ["O", 0.8838, 0.4511, 0.6926], ["Sc", 0.7548, 0.8132, 0.8319], ["O", 0.9497, 0.5369, 0.8646], ["Sc", 0.4823, 0.155, 0.9411], ["O", 0.1338, 0.9889, 0.7838], ["O", 0.2968, 0.6474, 0.9603], ["O", 0.8308, 0.4908, 0.7964], ["Sc", 0.4992, 0.3503, 0.6539], ["O", 0.2464, 0.4102, 0.9012], ["O", 0.1827, 0.3761, 0.6359], ["Sc", 0.9933, 0.2261, 0.7607], ["Sc", 0.3456, 0.8488, 0.6653], ["O", 0.46, 0.4932, 0.6332], ["O", 0.8597, 0.8086, 0.7939], ["O", 0.2204, 0.894, 0.8733], ["Sc", 0.1821, 0.0094, 0.6537], ["O", 0.1589, 0.6411, 0.9143], ["O", 0.831, 0.6841, 0.634], ["O", 0.1817, 0.3749, 0.7569], ["O", 0.5408, 0.4733, 0.773], ["Sc", 0.1408, 0.684, 0.875], ["Sc", 0.52, 0.8982, 0.933], ["Sc", 0.2326, 0.5771, 0.749], ["O", 0.3218, 0.1831, 0.7364], ["Sc", 0.6722, 0.0105, 0.6632], ["O", 0.6965, 0.4177, 0.854], ["Sc", 0.3524, 0.5149, 0.9382], ["Sc", 0.6816, 0.3208, 0.7035], ["O", 0.8012, 0.0142, 0.8414], ["Si", 0.9323, 0.4303, 0.7876], ["O", 0.7461, 0.5341, 0.7319], ["O", 0.3612, 0.5113, 0.6803], ["O", 0.646, 0.5958, 0.9025], ["O", 0.8263, 0.1661, 0.6374], ["O", 0.3338, 0.5177, 0.8192]]}, "definitions": "The barrier for holes is the channel's valence edge less the insulator's, and that for electrons is the insulator's conduction edge less the channel's. By our own rule, the glass's valence edge passes over one filled level for every 20 anions, which in oxides usually puts it 0.2 to 0.7 eV under the highest, and with nitrogen can put it further. Its conduction edge passes over up to as many empty levels that are spread over fewer than ten atoms.", "run_times": ["r²SCAN and HSE06 on the channel's crystal (4 atoms): 11 s on 16 vCPUs (Intel Xeon).", "melt, quench and vibrations of the glass with PET-MAD, 6 runs (106 atoms): 912 to 1,011 s each on 4 vCPUs (Intel Xeon).", "r²SCAN relaxation of the glass in the DFT code, 6 runs (106 atoms): 208 to 504 s each on 16 vCPUs (AMD EPYC, Intel Xeon).", "levels of the glass in the DFT code, once with HSE06 and twice with dielectric-dependent PBE0, 6 runs (106 atoms): 251 to 939 s each on 16 vCPUs (AMD EPYC, Intel Xeon).", "melt and quench of the insulator on the channel with PET-MAD, 10 runs (291 atoms): 1,056 to 1,921 s each on 16 vCPUs (AMD EPYC, Intel Xeon).", "r²SCAN relaxation of the stack in the DFT code, 10 runs (381 atoms): 415 to 1,038 s each on 16 vCPUs (AMD EPYC, Intel Xeon)."]}